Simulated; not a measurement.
{"series": "N in place of the X (X is the site's own atom), at the dangling bond that H107 leaves in a stack of SiO₂ on relaxed Si₀.₇₅Ge₀.₂₅(001), and in stacks of the same bonding, by the channel's share of Ge", "what_changes": "the channel's share of Ge", "about": "These values are gathered from the members' own records, and the series may have further members that aren't given here. A pair of members is compared in the methods that have both. The methods disagree on it if two put it in opposite orders, each by more than any stated margin, and it's otherwise too close to tell if one is within that margin. Signs are counted likewise. A percentage is null where the mean size is within the margin. Agreement between methods doesn't show that they're right.", "quantities": [{"quantity": "the energy that passivation takes up, in eV, with atoms exchanged with their elements and the Fermi level at mid-gap in the material that each member names", "methods_and_checks": [{"for": ["50%: a dangling bond on Ge, backed by two Si and one Ge, with Si₀.₅Ge₀.₅"], "about": "Plane-wave PAW DFT, with waves that fade out about a cutoff of 510 eV and end at 561, the one k-point (¼, ¼, ¼) and 0.01 eV of Gaussian smearing. The meta-GGA r²SCAN and the screened hybrid HSE06 each relaxed all the atoms, at a fixed lattice. The learned potential PET-MAD proposed the forms. Each defect is in its lowest held charge, and a group such as OH is whole unless a note says otherwise. A layer's band edges are calculated apart, in the same functional on a k-mesh, and lined up by the potential at its inner atoms. They are the bulk material's, and lack a thin layer's confinement, though a monolayer's are those of the lone sheet. A crystal's have r²SCAN's shift from spin–orbit coupling, which nothing else has, and a glass's lie in the tails of its bands. Against 10 measured activation energies of H₂'s reaction with dangling bonds and of the H's loss, with zero-point terms, HSE06 was 0.35 eV off on average (16% of their size). That missed our marks, but beat predicting no change between like cases. The others' mean misses were: HISS 0.36 eV (17%), r²SCAN 0.39 eV (18%). At the Si and Ge of a channel, its barriers counted from H₂ in the gas were on average 0.33 eV too low (21%), and its energies to free an H atom 0.48 eV too high (18%). Some of the measured barriers count from H₂ dissolved in the oxide, which could move that first error by 0.1 eV (6%) either way. Those are all in Si, SiGe, SiC or SiO₂, and no other material's, passivant's or step's energy was checked. r²SCAN's anharmonic X–H stretches were on average 2.6% from 12 measured ones, some of them on free surfaces. That failed our check, as it did no better between like cases than predicting no change. Against 10 measured levels of dangling bonds at Si and SiC under SiO₂, HSE06 was 0.58 eV off on average (28% of the gap). That failed our check, as it did no better between like cases than predicting no change. On Si its +1/0 levels were on average 0.31 eV too low (28%), and its 0/−1 levels 0.13 eV too high (12%). On SiC those of a C adatom over a second-layer C, which may not be the measured centre, were 2.01 eV too high (62%). Against 46 measured levels of main-group defects in bulk crystals, placed in the middle of such stacks' channels, HSE06 gave a value for 43, and was 0.13 eV off on average (7% of the gap). That missed our marks, but beat predicting no change between like cases. Against 24 measured levels of transition metals placed likewise, HSE06 was 0.18 eV off on average (13% of the gap). That passed our check. Against 9 measured levels in insulators, which are less surely assigned, HSE06 gave a value for 7, and was 0.54 eV off on average (8% of the insulator's calculated gap), mostly too low. That missed our marks, but beat predicting no change between like cases. Against 36 measured valence offsets at insulators, HSE06 was 0.73 eV off on average (36% of their size), mostly too low. That missed our marks, but beat predicting no change between like cases. HSE06's isotropic hyperfine couplings were a median of 22% from 9 measured ones. That missed our marks, but beat predicting no change between like cases. For SiO₂ on relaxed Si₀.₅Ge₀.₅(001), the HSE06 barrier for electrons from Si₀.₅Ge₀.₅ into amorphous SiO₂, as a mean over its interfaces, is 0.82 eV (27%) under one laboratory's measurement. "}, {"for": ["75%: a dangling bond on Ge, backed by two Si and one Ge, with Si₀.₂₅Ge₀.₇₅"], "about": "Plane-wave PAW DFT, with waves that fade out about a cutoff of 510 eV and end at 561, the one k-point (¼, ¼, ¼) and 0.01 eV of Gaussian smearing. The meta-GGA r²SCAN and the screened hybrid HSE06 each relaxed all the atoms, at a fixed lattice. The learned potential PET-MAD proposed the forms. Each defect is in its lowest held charge, and a group such as OH is whole unless a note says otherwise. A layer's band edges are calculated apart, in the same functional on a k-mesh, and lined up by the potential at its inner atoms. They are the bulk material's, and lack a thin layer's confinement, though a monolayer's are those of the lone sheet. A crystal's have r²SCAN's shift from spin–orbit coupling, which nothing else has, and a glass's lie in the tails of its bands. Against 10 measured activation energies of H₂'s reaction with dangling bonds and of the H's loss, with zero-point terms, HSE06 was 0.35 eV off on average (16% of their size). That missed our marks, but beat predicting no change between like cases. The others' mean misses were: HISS 0.36 eV (17%), r²SCAN 0.39 eV (18%). At the Si and Ge of a channel, its barriers counted from H₂ in the gas were on average 0.33 eV too low (21%), and its energies to free an H atom 0.48 eV too high (18%). Some of the measured barriers count from H₂ dissolved in the oxide, which could move that first error by 0.1 eV (6%) either way. Those are all in Si, SiGe, SiC or SiO₂, and no other material's, passivant's or step's energy was checked. r²SCAN's anharmonic X–H stretches were on average 2.6% from 12 measured ones, some of them on free surfaces. That failed our check, as it did no better between like cases than predicting no change. Against 10 measured levels of dangling bonds at Si and SiC under SiO₂, HSE06 was 0.58 eV off on average (28% of the gap). That failed our check, as it did no better between like cases than predicting no change. On Si its +1/0 levels were on average 0.31 eV too low (28%), and its 0/−1 levels 0.13 eV too high (12%). On SiC those of a C adatom over a second-layer C, which may not be the measured centre, were 2.01 eV too high (62%). Against 46 measured levels of main-group defects in bulk crystals, placed in the middle of such stacks' channels, HSE06 gave a value for 43, and was 0.13 eV off on average (7% of the gap). That missed our marks, but beat predicting no change between like cases. Against 24 measured levels of transition metals placed likewise, HSE06 was 0.18 eV off on average (13% of the gap). That passed our check. Against 9 measured levels in insulators, which are less surely assigned, HSE06 gave a value for 7, and was 0.54 eV off on average (8% of the insulator's calculated gap), mostly too low. That missed our marks, but beat predicting no change between like cases. Against 36 measured valence offsets at insulators, HSE06 was 0.73 eV off on average (36% of their size), mostly too low. That missed our marks, but beat predicting no change between like cases. HSE06's isotropic hyperfine couplings were a median of 22% from 9 measured ones. That missed our marks, but beat predicting no change between like cases. For SiO₂ on relaxed Si₀.₂₅Ge₀.₇₅(001), the HSE06 barrier for electrons from Si₀.₂₅Ge₀.₇₅ into amorphous SiO₂, as a mean over its interfaces, is 0.81 eV (26%) under one laboratory's measurement. On SiO₂ on relaxed Si₀.₂₅Ge₀.₇₅(001): The alloy's order has two planes of pure Ge and two of half Ge in turn, which a trend with depth will follow."}], "members": [{"member": "50%: a dangling bond on Ge, backed by two Si and one Ge, with Si₀.₅Ge₀.₅", "note": "With the passivant: In HSE06's charge +2 and +1 every held start rebonded, so that the defect left the site at which it was made, or spread into the glass. A level to a charge that stayed includes that rearrangement, which needn't be undone when the carrier returns.", "HSE06": -0.57, "HISS": -0.53, "r²SCAN": -0.66}, {"member": "75%: a dangling bond on Ge, backed by two Si and one Ge, with Si₀.₂₅Ge₀.₇₅", "note": "With the passivant: In HSE06's charge +2 and +1 every held start rebonded, so that the defect left the site at which it was made, or spread into the glass. A level to a charge that stayed includes that rearrangement, which needn't be undone when the carrier returns.", "HISS": -0.4, "r²SCAN": -0.57}]}, {"quantity": "the level +2/+1 with the passivant, in eV over the valence edge of the material that each member names", "methods_and_checks": [{"for": ["50%: a dangling bond on Ge, backed by two Si and one Ge, with Si₀.₅Ge₀.₅"], "about": "Plane-wave PAW DFT, with waves that fade out about a cutoff of 510 eV and end at 561, the one k-point (¼, ¼, ¼) and 0.01 eV of Gaussian smearing. The meta-GGA r²SCAN and the screened hybrid HSE06 each relaxed all the atoms, at a fixed lattice. The learned potential PET-MAD proposed the forms. Each defect is in its lowest held charge, and a group such as OH is whole unless a note says otherwise. A layer's band edges are calculated apart, in the same functional on a k-mesh, and lined up by the potential at its inner atoms. They are the bulk material's, and lack a thin layer's confinement, though a monolayer's are those of the lone sheet. A crystal's have r²SCAN's shift from spin–orbit coupling, which nothing else has, and a glass's lie in the tails of its bands. Against 10 measured activation energies of H₂'s reaction with dangling bonds and of the H's loss, with zero-point terms, HSE06 was 0.35 eV off on average (16% of their size). That missed our marks, but beat predicting no change between like cases. The others' mean misses were: HISS 0.36 eV (17%), r²SCAN 0.39 eV (18%). At the Si and Ge of a channel, its barriers counted from H₂ in the gas were on average 0.33 eV too low (21%), and its energies to free an H atom 0.48 eV too high (18%). Some of the measured barriers count from H₂ dissolved in the oxide, which could move that first error by 0.1 eV (6%) either way. Those are all in Si, SiGe, SiC or SiO₂, and no other material's, passivant's or step's energy was checked. r²SCAN's anharmonic X–H stretches were on average 2.6% from 12 measured ones, some of them on free surfaces. That failed our check, as it did no better between like cases than predicting no change. Against 10 measured levels of dangling bonds at Si and SiC under SiO₂, HSE06 was 0.58 eV off on average (28% of the gap). That failed our check, as it did no better between like cases than predicting no change. On Si its +1/0 levels were on average 0.31 eV too low (28%), and its 0/−1 levels 0.13 eV too high (12%). On SiC those of a C adatom over a second-layer C, which may not be the measured centre, were 2.01 eV too high (62%). Against 46 measured levels of main-group defects in bulk crystals, placed in the middle of such stacks' channels, HSE06 gave a value for 43, and was 0.13 eV off on average (7% of the gap). That missed our marks, but beat predicting no change between like cases. Against 24 measured levels of transition metals placed likewise, HSE06 was 0.18 eV off on average (13% of the gap). That passed our check. Against 9 measured levels in insulators, which are less surely assigned, HSE06 gave a value for 7, and was 0.54 eV off on average (8% of the insulator's calculated gap), mostly too low. That missed our marks, but beat predicting no change between like cases. Against 36 measured valence offsets at insulators, HSE06 was 0.73 eV off on average (36% of their size), mostly too low. That missed our marks, but beat predicting no change between like cases. HSE06's isotropic hyperfine couplings were a median of 22% from 9 measured ones. That missed our marks, but beat predicting no change between like cases. For SiO₂ on relaxed Si₀.₅Ge₀.₅(001), the HSE06 barrier for electrons from Si₀.₅Ge₀.₅ into amorphous SiO₂, as a mean over its interfaces, is 0.82 eV (27%) under one laboratory's measurement. "}, {"for": ["75%: a dangling bond on Ge, backed by two Si and one Ge, with Si₀.₂₅Ge₀.₇₅"], "about": "Plane-wave PAW DFT, with waves that fade out about a cutoff of 510 eV and end at 561, the one k-point (¼, ¼, ¼) and 0.01 eV of Gaussian smearing. The meta-GGA r²SCAN and the screened hybrid HSE06 each relaxed all the atoms, at a fixed lattice. The learned potential PET-MAD proposed the forms. Each defect is in its lowest held charge, and a group such as OH is whole unless a note says otherwise. A layer's band edges are calculated apart, in the same functional on a k-mesh, and lined up by the potential at its inner atoms. They are the bulk material's, and lack a thin layer's confinement, though a monolayer's are those of the lone sheet. A crystal's have r²SCAN's shift from spin–orbit coupling, which nothing else has, and a glass's lie in the tails of its bands. Against 10 measured activation energies of H₂'s reaction with dangling bonds and of the H's loss, with zero-point terms, HSE06 was 0.35 eV off on average (16% of their size). That missed our marks, but beat predicting no change between like cases. The others' mean misses were: HISS 0.36 eV (17%), r²SCAN 0.39 eV (18%). At the Si and Ge of a channel, its barriers counted from H₂ in the gas were on average 0.33 eV too low (21%), and its energies to free an H atom 0.48 eV too high (18%). Some of the measured barriers count from H₂ dissolved in the oxide, which could move that first error by 0.1 eV (6%) either way. Those are all in Si, SiGe, SiC or SiO₂, and no other material's, passivant's or step's energy was checked. r²SCAN's anharmonic X–H stretches were on average 2.6% from 12 measured ones, some of them on free surfaces. That failed our check, as it did no better between like cases than predicting no change. Against 10 measured levels of dangling bonds at Si and SiC under SiO₂, HSE06 was 0.58 eV off on average (28% of the gap). That failed our check, as it did no better between like cases than predicting no change. On Si its +1/0 levels were on average 0.31 eV too low (28%), and its 0/−1 levels 0.13 eV too high (12%). On SiC those of a C adatom over a second-layer C, which may not be the measured centre, were 2.01 eV too high (62%). Against 46 measured levels of main-group defects in bulk crystals, placed in the middle of such stacks' channels, HSE06 gave a value for 43, and was 0.13 eV off on average (7% of the gap). That missed our marks, but beat predicting no change between like cases. Against 24 measured levels of transition metals placed likewise, HSE06 was 0.18 eV off on average (13% of the gap). That passed our check. Against 9 measured levels in insulators, which are less surely assigned, HSE06 gave a value for 7, and was 0.54 eV off on average (8% of the insulator's calculated gap), mostly too low. That missed our marks, but beat predicting no change between like cases. Against 36 measured valence offsets at insulators, HSE06 was 0.73 eV off on average (36% of their size), mostly too low. That missed our marks, but beat predicting no change between like cases. HSE06's isotropic hyperfine couplings were a median of 22% from 9 measured ones. That missed our marks, but beat predicting no change between like cases. For SiO₂ on relaxed Si₀.₂₅Ge₀.₇₅(001), the HSE06 barrier for electrons from Si₀.₂₅Ge₀.₇₅ into amorphous SiO₂, as a mean over its interfaces, is 0.81 eV (26%) under one laboratory's measurement. On SiO₂ on relaxed Si₀.₂₅Ge₀.₇₅(001): The alloy's order has two planes of pure Ge and two of half Ge in turn, which a trend with depth will follow."}], "members": [{"member": "50%: a dangling bond on Ge, backed by two Si and one Ge, with Si₀.₅Ge₀.₅", "note": "In HSE06 these two charges are never the lowest together. With the passivant: In HSE06's charge +2 and +1 every held start rebonded, so that the defect left the site at which it was made, or spread into the glass. A level to a charge that stayed includes that rearrangement, which needn't be undone when the carrier returns.", "HSE06": -0.39, "HISS": -0.36, "TASK": -0.63}, {"member": "75%: a dangling bond on Ge, backed by two Si and one Ge, with Si₀.₂₅Ge₀.₇₅", "note": "In HSE06 these two charges are never the lowest together. With the passivant: In HSE06's charge +2 and +1 every held start rebonded, so that the defect left the site at which it was made, or spread into the glass. A level to a charge that stayed includes that rearrangement, which needn't be undone when the carrier returns.", "HSE06": -0.38, "HISS": -0.35, "TASK": -0.64}]}, {"quantity": "the level +2/0 with the passivant, in eV over the valence edge of the material that each member names", "methods_and_checks": [{"for": ["50%: a dangling bond on Ge, backed by two Si and one Ge, with Si₀.₅Ge₀.₅"], "about": "Plane-wave PAW DFT, with waves that fade out about a cutoff of 510 eV and end at 561, the one k-point (¼, ¼, ¼) and 0.01 eV of Gaussian smearing. The meta-GGA r²SCAN and the screened hybrid HSE06 each relaxed all the atoms, at a fixed lattice. The learned potential PET-MAD proposed the forms. Each defect is in its lowest held charge, and a group such as OH is whole unless a note says otherwise. A layer's band edges are calculated apart, in the same functional on a k-mesh, and lined up by the potential at its inner atoms. They are the bulk material's, and lack a thin layer's confinement, though a monolayer's are those of the lone sheet. A crystal's have r²SCAN's shift from spin–orbit coupling, which nothing else has, and a glass's lie in the tails of its bands. Against 10 measured activation energies of H₂'s reaction with dangling bonds and of the H's loss, with zero-point terms, HSE06 was 0.35 eV off on average (16% of their size). That missed our marks, but beat predicting no change between like cases. The others' mean misses were: HISS 0.36 eV (17%), r²SCAN 0.39 eV (18%). At the Si and Ge of a channel, its barriers counted from H₂ in the gas were on average 0.33 eV too low (21%), and its energies to free an H atom 0.48 eV too high (18%). Some of the measured barriers count from H₂ dissolved in the oxide, which could move that first error by 0.1 eV (6%) either way. Those are all in Si, SiGe, SiC or SiO₂, and no other material's, passivant's or step's energy was checked. r²SCAN's anharmonic X–H stretches were on average 2.6% from 12 measured ones, some of them on free surfaces. That failed our check, as it did no better between like cases than predicting no change. Against 10 measured levels of dangling bonds at Si and SiC under SiO₂, HSE06 was 0.58 eV off on average (28% of the gap). That failed our check, as it did no better between like cases than predicting no change. On Si its +1/0 levels were on average 0.31 eV too low (28%), and its 0/−1 levels 0.13 eV too high (12%). On SiC those of a C adatom over a second-layer C, which may not be the measured centre, were 2.01 eV too high (62%). Against 46 measured levels of main-group defects in bulk crystals, placed in the middle of such stacks' channels, HSE06 gave a value for 43, and was 0.13 eV off on average (7% of the gap). That missed our marks, but beat predicting no change between like cases. Against 24 measured levels of transition metals placed likewise, HSE06 was 0.18 eV off on average (13% of the gap). That passed our check. Against 9 measured levels in insulators, which are less surely assigned, HSE06 gave a value for 7, and was 0.54 eV off on average (8% of the insulator's calculated gap), mostly too low. That missed our marks, but beat predicting no change between like cases. Against 36 measured valence offsets at insulators, HSE06 was 0.73 eV off on average (36% of their size), mostly too low. That missed our marks, but beat predicting no change between like cases. HSE06's isotropic hyperfine couplings were a median of 22% from 9 measured ones. That missed our marks, but beat predicting no change between like cases. For SiO₂ on relaxed Si₀.₅Ge₀.₅(001), the HSE06 barrier for electrons from Si₀.₅Ge₀.₅ into amorphous SiO₂, as a mean over its interfaces, is 0.82 eV (27%) under one laboratory's measurement. "}, {"for": ["75%: a dangling bond on Ge, backed by two Si and one Ge, with Si₀.₂₅Ge₀.₇₅"], "about": "Plane-wave PAW DFT, with waves that fade out about a cutoff of 510 eV and end at 561, the one k-point (¼, ¼, ¼) and 0.01 eV of Gaussian smearing. The meta-GGA r²SCAN and the screened hybrid HSE06 each relaxed all the atoms, at a fixed lattice. The learned potential PET-MAD proposed the forms. Each defect is in its lowest held charge, and a group such as OH is whole unless a note says otherwise. A layer's band edges are calculated apart, in the same functional on a k-mesh, and lined up by the potential at its inner atoms. They are the bulk material's, and lack a thin layer's confinement, though a monolayer's are those of the lone sheet. A crystal's have r²SCAN's shift from spin–orbit coupling, which nothing else has, and a glass's lie in the tails of its bands. Against 10 measured activation energies of H₂'s reaction with dangling bonds and of the H's loss, with zero-point terms, HSE06 was 0.35 eV off on average (16% of their size). That missed our marks, but beat predicting no change between like cases. The others' mean misses were: HISS 0.36 eV (17%), r²SCAN 0.39 eV (18%). At the Si and Ge of a channel, its barriers counted from H₂ in the gas were on average 0.33 eV too low (21%), and its energies to free an H atom 0.48 eV too high (18%). Some of the measured barriers count from H₂ dissolved in the oxide, which could move that first error by 0.1 eV (6%) either way. Those are all in Si, SiGe, SiC or SiO₂, and no other material's, passivant's or step's energy was checked. r²SCAN's anharmonic X–H stretches were on average 2.6% from 12 measured ones, some of them on free surfaces. That failed our check, as it did no better between like cases than predicting no change. Against 10 measured levels of dangling bonds at Si and SiC under SiO₂, HSE06 was 0.58 eV off on average (28% of the gap). That failed our check, as it did no better between like cases than predicting no change. On Si its +1/0 levels were on average 0.31 eV too low (28%), and its 0/−1 levels 0.13 eV too high (12%). On SiC those of a C adatom over a second-layer C, which may not be the measured centre, were 2.01 eV too high (62%). Against 46 measured levels of main-group defects in bulk crystals, placed in the middle of such stacks' channels, HSE06 gave a value for 43, and was 0.13 eV off on average (7% of the gap). That missed our marks, but beat predicting no change between like cases. Against 24 measured levels of transition metals placed likewise, HSE06 was 0.18 eV off on average (13% of the gap). That passed our check. Against 9 measured levels in insulators, which are less surely assigned, HSE06 gave a value for 7, and was 0.54 eV off on average (8% of the insulator's calculated gap), mostly too low. That missed our marks, but beat predicting no change between like cases. Against 36 measured valence offsets at insulators, HSE06 was 0.73 eV off on average (36% of their size), mostly too low. That missed our marks, but beat predicting no change between like cases. HSE06's isotropic hyperfine couplings were a median of 22% from 9 measured ones. That missed our marks, but beat predicting no change between like cases. For SiO₂ on relaxed Si₀.₂₅Ge₀.₇₅(001), the HSE06 barrier for electrons from Si₀.₂₅Ge₀.₇₅ into amorphous SiO₂, as a mean over its interfaces, is 0.81 eV (26%) under one laboratory's measurement. On SiO₂ on relaxed Si₀.₂₅Ge₀.₇₅(001): The alloy's order has two planes of pure Ge and two of half Ge in turn, which a trend with depth will follow."}], "members": [{"member": "50%: a dangling bond on Ge, backed by two Si and one Ge, with Si₀.₅Ge₀.₅", "note": "With the passivant: In HSE06's charge +2 and +1 every held start rebonded, so that the defect left the site at which it was made, or spread into the glass. A level to a charge that stayed includes that rearrangement, which needn't be undone when the carrier returns.", "HSE06": -0.85, "HISS": -0.75, "TASK": -1.11, "r²SCAN": -0.94}, {"member": "75%: a dangling bond on Ge, backed by two Si and one Ge, with Si₀.₂₅Ge₀.₇₅", "note": "With the passivant: In HSE06's charge +2 and +1 every held start rebonded, so that the defect left the site at which it was made, or spread into the glass. A level to a charge that stayed includes that rearrangement, which needn't be undone when the carrier returns.", "HSE06": -0.96, "HISS": -0.87, "TASK": -1.23}], "agreement": {"margin": 0.05, "HISS against HSE06": {"on_each_member's_sign": {"agree": 2, "disagree": 0}, "on_each_pair's_order": {"agree": 1, "disagree": 0}, "mean_difference": 0.095, "mean_absolute_difference_as_percent_of_the_mean_size": 10.5, "mean_absolute_difference_in_changes_between_members_as_percent_of_their_mean_size": 9.1}, "TASK against HSE06": {"on_each_member's_sign": {"agree": 2, "disagree": 0}, "on_each_pair's_order": {"agree": 1, "disagree": 0}, "mean_difference": -0.265, "mean_absolute_difference_as_percent_of_the_mean_size": 29.3, "mean_absolute_difference_in_changes_between_members_as_percent_of_their_mean_size": 9.1}}}, {"quantity": "the level +1/0 with the passivant, in eV over the valence edge of the material that each member names", "methods_and_checks": [{"for": ["50%: a dangling bond on Ge, backed by two Si and one Ge, with Si₀.₅Ge₀.₅"], "about": "Plane-wave PAW DFT, with waves that fade out about a cutoff of 510 eV and end at 561, the one k-point (¼, ¼, ¼) and 0.01 eV of Gaussian smearing. The meta-GGA r²SCAN and the screened hybrid HSE06 each relaxed all the atoms, at a fixed lattice. The learned potential PET-MAD proposed the forms. Each defect is in its lowest held charge, and a group such as OH is whole unless a note says otherwise. A layer's band edges are calculated apart, in the same functional on a k-mesh, and lined up by the potential at its inner atoms. They are the bulk material's, and lack a thin layer's confinement, though a monolayer's are those of the lone sheet. A crystal's have r²SCAN's shift from spin–orbit coupling, which nothing else has, and a glass's lie in the tails of its bands. Against 10 measured activation energies of H₂'s reaction with dangling bonds and of the H's loss, with zero-point terms, HSE06 was 0.35 eV off on average (16% of their size). That missed our marks, but beat predicting no change between like cases. The others' mean misses were: HISS 0.36 eV (17%), r²SCAN 0.39 eV (18%). At the Si and Ge of a channel, its barriers counted from H₂ in the gas were on average 0.33 eV too low (21%), and its energies to free an H atom 0.48 eV too high (18%). Some of the measured barriers count from H₂ dissolved in the oxide, which could move that first error by 0.1 eV (6%) either way. Those are all in Si, SiGe, SiC or SiO₂, and no other material's, passivant's or step's energy was checked. r²SCAN's anharmonic X–H stretches were on average 2.6% from 12 measured ones, some of them on free surfaces. That failed our check, as it did no better between like cases than predicting no change. Against 10 measured levels of dangling bonds at Si and SiC under SiO₂, HSE06 was 0.58 eV off on average (28% of the gap). That failed our check, as it did no better between like cases than predicting no change. On Si its +1/0 levels were on average 0.31 eV too low (28%), and its 0/−1 levels 0.13 eV too high (12%). On SiC those of a C adatom over a second-layer C, which may not be the measured centre, were 2.01 eV too high (62%). Against 46 measured levels of main-group defects in bulk crystals, placed in the middle of such stacks' channels, HSE06 gave a value for 43, and was 0.13 eV off on average (7% of the gap). That missed our marks, but beat predicting no change between like cases. Against 24 measured levels of transition metals placed likewise, HSE06 was 0.18 eV off on average (13% of the gap). That passed our check. Against 9 measured levels in insulators, which are less surely assigned, HSE06 gave a value for 7, and was 0.54 eV off on average (8% of the insulator's calculated gap), mostly too low. That missed our marks, but beat predicting no change between like cases. Against 36 measured valence offsets at insulators, HSE06 was 0.73 eV off on average (36% of their size), mostly too low. That missed our marks, but beat predicting no change between like cases. HSE06's isotropic hyperfine couplings were a median of 22% from 9 measured ones. That missed our marks, but beat predicting no change between like cases. For SiO₂ on relaxed Si₀.₅Ge₀.₅(001), the HSE06 barrier for electrons from Si₀.₅Ge₀.₅ into amorphous SiO₂, as a mean over its interfaces, is 0.82 eV (27%) under one laboratory's measurement. "}, {"for": ["75%: a dangling bond on Ge, backed by two Si and one Ge, with Si₀.₂₅Ge₀.₇₅"], "about": "Plane-wave PAW DFT, with waves that fade out about a cutoff of 510 eV and end at 561, the one k-point (¼, ¼, ¼) and 0.01 eV of Gaussian smearing. The meta-GGA r²SCAN and the screened hybrid HSE06 each relaxed all the atoms, at a fixed lattice. The learned potential PET-MAD proposed the forms. Each defect is in its lowest held charge, and a group such as OH is whole unless a note says otherwise. A layer's band edges are calculated apart, in the same functional on a k-mesh, and lined up by the potential at its inner atoms. They are the bulk material's, and lack a thin layer's confinement, though a monolayer's are those of the lone sheet. A crystal's have r²SCAN's shift from spin–orbit coupling, which nothing else has, and a glass's lie in the tails of its bands. Against 10 measured activation energies of H₂'s reaction with dangling bonds and of the H's loss, with zero-point terms, HSE06 was 0.35 eV off on average (16% of their size). That missed our marks, but beat predicting no change between like cases. The others' mean misses were: HISS 0.36 eV (17%), r²SCAN 0.39 eV (18%). At the Si and Ge of a channel, its barriers counted from H₂ in the gas were on average 0.33 eV too low (21%), and its energies to free an H atom 0.48 eV too high (18%). Some of the measured barriers count from H₂ dissolved in the oxide, which could move that first error by 0.1 eV (6%) either way. Those are all in Si, SiGe, SiC or SiO₂, and no other material's, passivant's or step's energy was checked. r²SCAN's anharmonic X–H stretches were on average 2.6% from 12 measured ones, some of them on free surfaces. That failed our check, as it did no better between like cases than predicting no change. Against 10 measured levels of dangling bonds at Si and SiC under SiO₂, HSE06 was 0.58 eV off on average (28% of the gap). That failed our check, as it did no better between like cases than predicting no change. On Si its +1/0 levels were on average 0.31 eV too low (28%), and its 0/−1 levels 0.13 eV too high (12%). On SiC those of a C adatom over a second-layer C, which may not be the measured centre, were 2.01 eV too high (62%). Against 46 measured levels of main-group defects in bulk crystals, placed in the middle of such stacks' channels, HSE06 gave a value for 43, and was 0.13 eV off on average (7% of the gap). That missed our marks, but beat predicting no change between like cases. Against 24 measured levels of transition metals placed likewise, HSE06 was 0.18 eV off on average (13% of the gap). That passed our check. Against 9 measured levels in insulators, which are less surely assigned, HSE06 gave a value for 7, and was 0.54 eV off on average (8% of the insulator's calculated gap), mostly too low. That missed our marks, but beat predicting no change between like cases. Against 36 measured valence offsets at insulators, HSE06 was 0.73 eV off on average (36% of their size), mostly too low. That missed our marks, but beat predicting no change between like cases. HSE06's isotropic hyperfine couplings were a median of 22% from 9 measured ones. That missed our marks, but beat predicting no change between like cases. For SiO₂ on relaxed Si₀.₂₅Ge₀.₇₅(001), the HSE06 barrier for electrons from Si₀.₂₅Ge₀.₇₅ into amorphous SiO₂, as a mean over its interfaces, is 0.81 eV (26%) under one laboratory's measurement. On SiO₂ on relaxed Si₀.₂₅Ge₀.₇₅(001): The alloy's order has two planes of pure Ge and two of half Ge in turn, which a trend with depth will follow."}], "members": [{"member": "50%: a dangling bond on Ge, backed by two Si and one Ge, with Si₀.₅Ge₀.₅", "note": "In HSE06 these two charges are never the lowest together. With the passivant: In HSE06's charge +2 and +1 every held start rebonded, so that the defect left the site at which it was made, or spread into the glass. A level to a charge that stayed includes that rearrangement, which needn't be undone when the carrier returns.", "HSE06": -1.3, "HISS": -1.14, "TASK": -1.59, "r²SCAN": -1.41}, {"member": "75%: a dangling bond on Ge, backed by two Si and one Ge, with Si₀.₂₅Ge₀.₇₅", "note": "In HSE06 these two charges are never the lowest together. With the passivant: In HSE06's charge +2 and +1 every held start rebonded, so that the defect left the site at which it was made, or spread into the glass. A level to a charge that stayed includes that rearrangement, which needn't be undone when the carrier returns.", "HSE06": -1.54, "HISS": -1.39, "TASK": -1.82, "r²SCAN": -1.63}], "agreement": {"margin": 0.05, "HISS against HSE06": {"on_each_member's_sign": {"agree": 2, "disagree": 0}, "on_each_pair's_order": {"agree": 1, "disagree": 0}, "mean_difference": 0.155, "mean_absolute_difference_as_percent_of_the_mean_size": 10.9, "mean_absolute_difference_in_changes_between_members_as_percent_of_their_mean_size": 4.2}, "TASK against HSE06": {"on_each_member's_sign": {"agree": 2, "disagree": 0}, "on_each_pair's_order": {"agree": 1, "disagree": 0}, "mean_difference": -0.285, "mean_absolute_difference_as_percent_of_the_mean_size": 20.1, "mean_absolute_difference_in_changes_between_members_as_percent_of_their_mean_size": 4.2}, "r²SCAN against HSE06": {"on_each_member's_sign": {"agree": 2, "disagree": 0}, "on_each_pair's_order": {"agree": 1, "disagree": 0}, "mean_difference": -0.1, "mean_absolute_difference_as_percent_of_the_mean_size": 7.0, "mean_absolute_difference_in_changes_between_members_as_percent_of_their_mean_size": 8.3}}}, {"quantity": "the level 0/−1 with the passivant, in eV over the valence edge of the material that each member names", "methods_and_checks": [{"for": ["50%: a dangling bond on Ge, backed by two Si and one Ge, with Si₀.₅Ge₀.₅"], "about": "Plane-wave PAW DFT, with waves that fade out about a cutoff of 510 eV and end at 561, the one k-point (¼, ¼, ¼) and 0.01 eV of Gaussian smearing. The meta-GGA r²SCAN and the screened hybrid HSE06 each relaxed all the atoms, at a fixed lattice. The learned potential PET-MAD proposed the forms. Each defect is in its lowest held charge, and a group such as OH is whole unless a note says otherwise. A layer's band edges are calculated apart, in the same functional on a k-mesh, and lined up by the potential at its inner atoms. They are the bulk material's, and lack a thin layer's confinement, though a monolayer's are those of the lone sheet. A crystal's have r²SCAN's shift from spin–orbit coupling, which nothing else has, and a glass's lie in the tails of its bands. Against 10 measured activation energies of H₂'s reaction with dangling bonds and of the H's loss, with zero-point terms, HSE06 was 0.35 eV off on average (16% of their size). That missed our marks, but beat predicting no change between like cases. The others' mean misses were: HISS 0.36 eV (17%), r²SCAN 0.39 eV (18%). At the Si and Ge of a channel, its barriers counted from H₂ in the gas were on average 0.33 eV too low (21%), and its energies to free an H atom 0.48 eV too high (18%). Some of the measured barriers count from H₂ dissolved in the oxide, which could move that first error by 0.1 eV (6%) either way. Those are all in Si, SiGe, SiC or SiO₂, and no other material's, passivant's or step's energy was checked. r²SCAN's anharmonic X–H stretches were on average 2.6% from 12 measured ones, some of them on free surfaces. That failed our check, as it did no better between like cases than predicting no change. Against 10 measured levels of dangling bonds at Si and SiC under SiO₂, HSE06 was 0.58 eV off on average (28% of the gap). That failed our check, as it did no better between like cases than predicting no change. On Si its +1/0 levels were on average 0.31 eV too low (28%), and its 0/−1 levels 0.13 eV too high (12%). On SiC those of a C adatom over a second-layer C, which may not be the measured centre, were 2.01 eV too high (62%). Against 46 measured levels of main-group defects in bulk crystals, placed in the middle of such stacks' channels, HSE06 gave a value for 43, and was 0.13 eV off on average (7% of the gap). That missed our marks, but beat predicting no change between like cases. Against 24 measured levels of transition metals placed likewise, HSE06 was 0.18 eV off on average (13% of the gap). That passed our check. Against 9 measured levels in insulators, which are less surely assigned, HSE06 gave a value for 7, and was 0.54 eV off on average (8% of the insulator's calculated gap), mostly too low. That missed our marks, but beat predicting no change between like cases. Against 36 measured valence offsets at insulators, HSE06 was 0.73 eV off on average (36% of their size), mostly too low. That missed our marks, but beat predicting no change between like cases. HSE06's isotropic hyperfine couplings were a median of 22% from 9 measured ones. That missed our marks, but beat predicting no change between like cases. For SiO₂ on relaxed Si₀.₅Ge₀.₅(001), the HSE06 barrier for electrons from Si₀.₅Ge₀.₅ into amorphous SiO₂, as a mean over its interfaces, is 0.82 eV (27%) under one laboratory's measurement. "}, {"for": ["75%: a dangling bond on Ge, backed by two Si and one Ge, with Si₀.₂₅Ge₀.₇₅"], "about": "Plane-wave PAW DFT, with waves that fade out about a cutoff of 510 eV and end at 561, the one k-point (¼, ¼, ¼) and 0.01 eV of Gaussian smearing. The meta-GGA r²SCAN and the screened hybrid HSE06 each relaxed all the atoms, at a fixed lattice. The learned potential PET-MAD proposed the forms. Each defect is in its lowest held charge, and a group such as OH is whole unless a note says otherwise. A layer's band edges are calculated apart, in the same functional on a k-mesh, and lined up by the potential at its inner atoms. They are the bulk material's, and lack a thin layer's confinement, though a monolayer's are those of the lone sheet. A crystal's have r²SCAN's shift from spin–orbit coupling, which nothing else has, and a glass's lie in the tails of its bands. Against 10 measured activation energies of H₂'s reaction with dangling bonds and of the H's loss, with zero-point terms, HSE06 was 0.35 eV off on average (16% of their size). That missed our marks, but beat predicting no change between like cases. The others' mean misses were: HISS 0.36 eV (17%), r²SCAN 0.39 eV (18%). At the Si and Ge of a channel, its barriers counted from H₂ in the gas were on average 0.33 eV too low (21%), and its energies to free an H atom 0.48 eV too high (18%). Some of the measured barriers count from H₂ dissolved in the oxide, which could move that first error by 0.1 eV (6%) either way. Those are all in Si, SiGe, SiC or SiO₂, and no other material's, passivant's or step's energy was checked. r²SCAN's anharmonic X–H stretches were on average 2.6% from 12 measured ones, some of them on free surfaces. That failed our check, as it did no better between like cases than predicting no change. Against 10 measured levels of dangling bonds at Si and SiC under SiO₂, HSE06 was 0.58 eV off on average (28% of the gap). That failed our check, as it did no better between like cases than predicting no change. On Si its +1/0 levels were on average 0.31 eV too low (28%), and its 0/−1 levels 0.13 eV too high (12%). On SiC those of a C adatom over a second-layer C, which may not be the measured centre, were 2.01 eV too high (62%). Against 46 measured levels of main-group defects in bulk crystals, placed in the middle of such stacks' channels, HSE06 gave a value for 43, and was 0.13 eV off on average (7% of the gap). That missed our marks, but beat predicting no change between like cases. Against 24 measured levels of transition metals placed likewise, HSE06 was 0.18 eV off on average (13% of the gap). That passed our check. Against 9 measured levels in insulators, which are less surely assigned, HSE06 gave a value for 7, and was 0.54 eV off on average (8% of the insulator's calculated gap), mostly too low. That missed our marks, but beat predicting no change between like cases. Against 36 measured valence offsets at insulators, HSE06 was 0.73 eV off on average (36% of their size), mostly too low. That missed our marks, but beat predicting no change between like cases. HSE06's isotropic hyperfine couplings were a median of 22% from 9 measured ones. That missed our marks, but beat predicting no change between like cases. For SiO₂ on relaxed Si₀.₂₅Ge₀.₇₅(001), the HSE06 barrier for electrons from Si₀.₂₅Ge₀.₇₅ into amorphous SiO₂, as a mean over its interfaces, is 0.81 eV (26%) under one laboratory's measurement. On SiO₂ on relaxed Si₀.₂₅Ge₀.₇₅(001): The alloy's order has two planes of pure Ge and two of half Ge in turn, which a trend with depth will follow."}], "members": [{"member": "50%: a dangling bond on Ge, backed by two Si and one Ge, with Si₀.₅Ge₀.₅", "note": "With the passivant: In HSE06's charge +2 and +1 every held start rebonded, so that the defect left the site at which it was made, or spread into the glass. A level to a charge that stayed includes that rearrangement, which needn't be undone when the carrier returns.", "HSE06": 1.15, "HISS": 1.39, "TASK": 0.97, "r²SCAN": 0.84}, {"member": "75%: a dangling bond on Ge, backed by two Si and one Ge, with Si₀.₂₅Ge₀.₇₅", "note": "In HSE06 these two charges are never the lowest together. With the passivant: In HSE06's charge +2 and +1 every held start rebonded, so that the defect left the site at which it was made, or spread into the glass. A level to a charge that stayed includes that rearrangement, which needn't be undone when the carrier returns.", "HSE06": 1.01, "HISS": 1.21, "TASK": 0.81, "r²SCAN": 0.71}], "agreement": {"margin": 0.05, "HISS against HSE06": {"on_each_member's_sign": {"agree": 2, "disagree": 0}, "on_each_pair's_order": {"agree": 1, "disagree": 0}, "mean_difference": 0.22, "mean_absolute_difference_as_percent_of_the_mean_size": 20.4, "mean_absolute_difference_in_changes_between_members_as_percent_of_their_mean_size": 28.6}, "TASK against HSE06": {"on_each_member's_sign": {"agree": 2, "disagree": 0}, "on_each_pair's_order": {"agree": 1, "disagree": 0}, "mean_difference": -0.19, "mean_absolute_difference_as_percent_of_the_mean_size": 17.6, "mean_absolute_difference_in_changes_between_members_as_percent_of_their_mean_size": 14.3}, "r²SCAN against HSE06": {"on_each_member's_sign": {"agree": 2, "disagree": 0}, "on_each_pair's_order": {"agree": 1, "disagree": 0}, "mean_difference": -0.305, "mean_absolute_difference_as_percent_of_the_mean_size": 28.2, "mean_absolute_difference_in_changes_between_members_as_percent_of_their_mean_size": 7.1}}}, {"quantity": "the level −1/−2 with the passivant, in eV over the valence edge of the material that each member names", "methods_and_checks": [{"for": ["50%: a dangling bond on Ge, backed by two Si and one Ge, with Si₀.₅Ge₀.₅"], "about": "Plane-wave PAW DFT, with waves that fade out about a cutoff of 510 eV and end at 561, the one k-point (¼, ¼, ¼) and 0.01 eV of Gaussian smearing. The meta-GGA r²SCAN and the screened hybrid HSE06 each relaxed all the atoms, at a fixed lattice. The learned potential PET-MAD proposed the forms. Each defect is in its lowest held charge, and a group such as OH is whole unless a note says otherwise. A layer's band edges are calculated apart, in the same functional on a k-mesh, and lined up by the potential at its inner atoms. They are the bulk material's, and lack a thin layer's confinement, though a monolayer's are those of the lone sheet. A crystal's have r²SCAN's shift from spin–orbit coupling, which nothing else has, and a glass's lie in the tails of its bands. Against 10 measured activation energies of H₂'s reaction with dangling bonds and of the H's loss, with zero-point terms, HSE06 was 0.35 eV off on average (16% of their size). That missed our marks, but beat predicting no change between like cases. The others' mean misses were: HISS 0.36 eV (17%), r²SCAN 0.39 eV (18%). At the Si and Ge of a channel, its barriers counted from H₂ in the gas were on average 0.33 eV too low (21%), and its energies to free an H atom 0.48 eV too high (18%). Some of the measured barriers count from H₂ dissolved in the oxide, which could move that first error by 0.1 eV (6%) either way. Those are all in Si, SiGe, SiC or SiO₂, and no other material's, passivant's or step's energy was checked. r²SCAN's anharmonic X–H stretches were on average 2.6% from 12 measured ones, some of them on free surfaces. That failed our check, as it did no better between like cases than predicting no change. Against 10 measured levels of dangling bonds at Si and SiC under SiO₂, HSE06 was 0.58 eV off on average (28% of the gap). That failed our check, as it did no better between like cases than predicting no change. On Si its +1/0 levels were on average 0.31 eV too low (28%), and its 0/−1 levels 0.13 eV too high (12%). On SiC those of a C adatom over a second-layer C, which may not be the measured centre, were 2.01 eV too high (62%). Against 46 measured levels of main-group defects in bulk crystals, placed in the middle of such stacks' channels, HSE06 gave a value for 43, and was 0.13 eV off on average (7% of the gap). That missed our marks, but beat predicting no change between like cases. Against 24 measured levels of transition metals placed likewise, HSE06 was 0.18 eV off on average (13% of the gap). That passed our check. Against 9 measured levels in insulators, which are less surely assigned, HSE06 gave a value for 7, and was 0.54 eV off on average (8% of the insulator's calculated gap), mostly too low. That missed our marks, but beat predicting no change between like cases. Against 36 measured valence offsets at insulators, HSE06 was 0.73 eV off on average (36% of their size), mostly too low. That missed our marks, but beat predicting no change between like cases. HSE06's isotropic hyperfine couplings were a median of 22% from 9 measured ones. That missed our marks, but beat predicting no change between like cases. For SiO₂ on relaxed Si₀.₅Ge₀.₅(001), the HSE06 barrier for electrons from Si₀.₅Ge₀.₅ into amorphous SiO₂, as a mean over its interfaces, is 0.82 eV (27%) under one laboratory's measurement. "}, {"for": ["75%: a dangling bond on Ge, backed by two Si and one Ge, with Si₀.₂₅Ge₀.₇₅"], "about": "Plane-wave PAW DFT, with waves that fade out about a cutoff of 510 eV and end at 561, the one k-point (¼, ¼, ¼) and 0.01 eV of Gaussian smearing. The meta-GGA r²SCAN and the screened hybrid HSE06 each relaxed all the atoms, at a fixed lattice. The learned potential PET-MAD proposed the forms. Each defect is in its lowest held charge, and a group such as OH is whole unless a note says otherwise. A layer's band edges are calculated apart, in the same functional on a k-mesh, and lined up by the potential at its inner atoms. They are the bulk material's, and lack a thin layer's confinement, though a monolayer's are those of the lone sheet. A crystal's have r²SCAN's shift from spin–orbit coupling, which nothing else has, and a glass's lie in the tails of its bands. Against 10 measured activation energies of H₂'s reaction with dangling bonds and of the H's loss, with zero-point terms, HSE06 was 0.35 eV off on average (16% of their size). That missed our marks, but beat predicting no change between like cases. The others' mean misses were: HISS 0.36 eV (17%), r²SCAN 0.39 eV (18%). At the Si and Ge of a channel, its barriers counted from H₂ in the gas were on average 0.33 eV too low (21%), and its energies to free an H atom 0.48 eV too high (18%). Some of the measured barriers count from H₂ dissolved in the oxide, which could move that first error by 0.1 eV (6%) either way. Those are all in Si, SiGe, SiC or SiO₂, and no other material's, passivant's or step's energy was checked. r²SCAN's anharmonic X–H stretches were on average 2.6% from 12 measured ones, some of them on free surfaces. That failed our check, as it did no better between like cases than predicting no change. Against 10 measured levels of dangling bonds at Si and SiC under SiO₂, HSE06 was 0.58 eV off on average (28% of the gap). That failed our check, as it did no better between like cases than predicting no change. On Si its +1/0 levels were on average 0.31 eV too low (28%), and its 0/−1 levels 0.13 eV too high (12%). On SiC those of a C adatom over a second-layer C, which may not be the measured centre, were 2.01 eV too high (62%). Against 46 measured levels of main-group defects in bulk crystals, placed in the middle of such stacks' channels, HSE06 gave a value for 43, and was 0.13 eV off on average (7% of the gap). That missed our marks, but beat predicting no change between like cases. Against 24 measured levels of transition metals placed likewise, HSE06 was 0.18 eV off on average (13% of the gap). That passed our check. Against 9 measured levels in insulators, which are less surely assigned, HSE06 gave a value for 7, and was 0.54 eV off on average (8% of the insulator's calculated gap), mostly too low. That missed our marks, but beat predicting no change between like cases. Against 36 measured valence offsets at insulators, HSE06 was 0.73 eV off on average (36% of their size), mostly too low. That missed our marks, but beat predicting no change between like cases. HSE06's isotropic hyperfine couplings were a median of 22% from 9 measured ones. That missed our marks, but beat predicting no change between like cases. For SiO₂ on relaxed Si₀.₂₅Ge₀.₇₅(001), the HSE06 barrier for electrons from Si₀.₂₅Ge₀.₇₅ into amorphous SiO₂, as a mean over its interfaces, is 0.81 eV (26%) under one laboratory's measurement. On SiO₂ on relaxed Si₀.₂₅Ge₀.₇₅(001): The alloy's order has two planes of pure Ge and two of half Ge in turn, which a trend with depth will follow."}], "members": [{"member": "50%: a dangling bond on Ge, backed by two Si and one Ge, with Si₀.₅Ge₀.₅", "note": "With the passivant: In HSE06's charge +2 and +1 every held start rebonded, so that the defect left the site at which it was made, or spread into the glass. A level to a charge that stayed includes that rearrangement, which needn't be undone when the carrier returns.", "HSE06": 1.17, "HISS": 1.45, "TASK": 1.09, "r²SCAN": 0.89}, {"member": "75%: a dangling bond on Ge, backed by two Si and one Ge, with Si₀.₂₅Ge₀.₇₅", "note": "In HSE06 these two charges are never the lowest together. With the passivant: In HSE06's charge +2 and +1 every held start rebonded, so that the defect left the site at which it was made, or spread into the glass. A level to a charge that stayed includes that rearrangement, which needn't be undone when the carrier returns.", "HSE06": 0.97, "HISS": 1.25, "TASK": 0.91, "r²SCAN": 0.71}], "agreement": {"margin": 0.05, "HISS against HSE06": {"on_each_member's_sign": {"agree": 2, "disagree": 0}, "on_each_pair's_order": {"agree": 1, "disagree": 0}, "mean_difference": 0.28, "mean_absolute_difference_as_percent_of_the_mean_size": 26.2, "mean_absolute_difference_in_changes_between_members_as_percent_of_their_mean_size": 0.0}, "TASK against HSE06": {"on_each_member's_sign": {"agree": 2, "disagree": 0}, "on_each_pair's_order": {"agree": 1, "disagree": 0}, "mean_difference": -0.07, "mean_absolute_difference_as_percent_of_the_mean_size": 6.5, "mean_absolute_difference_in_changes_between_members_as_percent_of_their_mean_size": 10.0}, "r²SCAN against HSE06": {"on_each_member's_sign": {"agree": 2, "disagree": 0}, "on_each_pair's_order": {"agree": 1, "disagree": 0}, "mean_difference": -0.27, "mean_absolute_difference_as_percent_of_the_mean_size": 25.2, "mean_absolute_difference_in_changes_between_members_as_percent_of_their_mean_size": 10.0}}}]}